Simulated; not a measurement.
{"material": "amorphous La₀.₇Al₀.₃O₀.₉₁N₀.₃₉ on Ge", "family": "amorphous insulators on silicon, germanium and other cubic channels", "design": {"channel": "Ge", "host": "La", "guest": "Al", "share": 0.3, "nitrogen": 0.3}, "what": "one periodic stack of amorphous La₀.₇Al₀.₃O₀.₉₁N₀.₃₉ and Ge(001), with two interfaces", "formula": "Al16La37Ge88N25O58", "method": "A stack is periodic, with two abrupt interfaces on Ge(001), and has no native oxide, interlayer, hydrogen or fixed charge. The insulator has just enough extra anions to take the electrons of the faces' cut bonds. The insulator was melted and quenched between the faces by the learned potential PET-MAD, with every mass set to 25 u, under restraints that keep the channel whole, its back bonds free of anions, the anions apart and the film unpolarised. Then r²SCAN relaxed it for up to about eight steps at one k-point, with the channel's inner planes held, and lined up the two sides by the potentials at their atoms. The insulator's edges are medians over 6 cells of the glass alone, which PET-MAD quenched and r²SCAN relaxed. They are from PBE0 with 1/ε∞ of exact exchange, in one snapshot of PET-MAD's zero-point and 300 K vibrations. The channel's edges are HSE06's at r²SCAN's lattice, with the valence edge raised as spin–orbit coupling raises r²SCAN's. The code is our DFT code, but for the channel's lattice and spin–orbit shift and the glass's ε∞, which are VASP's.", "check_against_measurements": {"summary": "This method failed its check, against internal photoemission from one group on 12 channels and photoemission from seven groups on silicon. Between channels, a change in the insulator's conduction edge over the channel's valence edge was 0.68 eV off (root mean square), where 0.5 was allowed and predicting no change gives 0.70. A change of insulator was 0.69 eV off for electrons, against 0.64, and 0.87 for holes, against 0.92. Without silica, both were about twice as far off as predicting no change. Against internal photoemission, the conduction edges of insulators other than silica lay 0.5 eV too low on silicon, on average, and 0.5 eV too high on germanium. Barriers for holes were 0.7 eV too high on average, and Al₂O₃'s and HfO₂'s on silicon 0.9 to 2.3 eV too high. Nine of the alloy channels weren't compared, SiGe among them. The channel's gap, which the barrier for electrons subtracts, is unchecked, as are the density, the permittivity and the bonds.", "properties": {}}, "caveats": ["The potential feels no long-range field, and it sets where the ions near the interface end up, and so the interface's dipole. Melting eight pairs again in r²SCAN moved their mean barriers by up to 0.7 eV, and the standard errors leave that out.", "A stack has a gap if r²SCAN gives it over 0.3 eV at its one k-point. The others are averaged in, and the mean is unsound if they are the majority.", "By our own rule, a cell is partly crystallised if its cations' strongest Bragg peak is over half a perfect crystal's. Glassy ones have 0.15 to 0.4 of it, and some lie between.", "The hybrid's gaps of these glasses can miss those of real films by about 2 eV either way. Silica's is 9.9 eV against a measured 8.9 (Afanas'ev and Stesmans, 2000)."], "against_photoemission": "This very pair wasn't compared. In the check's Hf₂La₂O₇ on Ge, the insulator's conduction edge over the channel's valence edge is 0.71 eV above one group's measured value, and the barrier for holes is 0.65 eV below what follows from that group's gap of the insulator. Nitrogen moves the valence edge, and this design may miss by another amount.", "this_stack": {"electron_barrier_ev": null, "hole_barrier_ev": null, "r2scan_gap_at_one_k_point_ev": 0.146}, "mean_of_all_stacks": {"electron_barrier_ev": null, "hole_barrier_ev": null, "percent_with_a_gap": 20.0}, "partly_crystallised": false, "strongest_bragg_peak_of_the_cations": 0.221, "mean_atom_of_the_channel_faces": {"bonds_to_insulator_anions": 1.625, "bonds_to_insulator_cations": 0.0, "bonds_along_the_face": 0.25, "share_with_under_four_bonds": 0.125}, "largest_force_left_ev_angstrom": 0.685, "quench_ps": 13.8, "structure_from_learned_potential": {"lattice_angstrom": [[11.361, 0.0, 0.0], [0.0, 11.361, 0.0], [0.0, 0.0, 33.629]], "sites_fractional": [["Ge", 0.072, 0.0752, 0.4369], ["Ge", 0.2735, 0.2605, 0.419], ["Ge", 0.0792, 0.5295, 0.4207], ["Ge", 0.2222, 0.7366, 0.4222], ["Ge", 0.5251, 0.0138, 0.4273], ["Ge", 0.7208, 0.2381, 0.4325], ["Ge", 0.4765, 0.4855, 0.4234], ["Ge", 0.7616, 0.7581, 0.4132], ["Ge", 0.1404, 0.3737, 0.3762], ["Ge", 0.3887, 0.1207, 0.3806], ["Ge", 0.1212, 0.8957, 0.3855], ["Ge", 0.37, 0.6284, 0.3805], ["Ge", 0.6224, 0.371, 0.3828], ["Ge", 0.886, 0.1384, 0.3905], ["Ge", 0.6256, 0.8837, 0.3779], ["Ge", 0.8942, 0.6131, 0.3824], ["Ge", 0.9977, 0.2518, 0.3399], ["Ge", 0.2539, 0.0004, 0.3395], ["Ge", 0.0037, 0.7579, 0.3398], ["Ge", 0.2557, 0.5048, 0.3354], ["Ge", 0.5035, 0.2509, 0.3378], ["Ge", 0.7631, 0.0103, 0.3404], ["Ge", 0.4997, 0.7518, 0.3385], ["Ge", 0.7521, 0.4975, 0.3406], ["Ge", 0.125, 0.125, 0.2956], ["Ge", 0.375, 0.375, 0.2956], ["Ge", 0.125, 0.625, 0.2956], ["Ge", 0.375, 0.875, 0.2956], ["Ge", 0.625, 0.125, 0.2956], ["Ge", 0.875, 0.375, 0.2956], ["Ge", 0.625, 0.625, 0.2956], ["Ge", 0.875, 0.875, 0.2956], ["Ge", 0.0, 0.0, 0.2534], ["Ge", 0.25, 0.25, 0.2534], ["Ge", 0.0, 0.5, 0.2534], ["Ge", 0.25, 0.75, 0.2534], ["Ge", 0.5, 0.0, 0.2534], ["Ge", 0.75, 0.25, 0.2534], ["Ge", 0.5, 0.5, 0.2534], ["Ge", 0.75, 0.75, 0.2534], ["Ge", 0.125, 0.375, 0.2111], ["Ge", 0.375, 0.125, 0.2111], ["Ge", 0.125, 0.875, 0.2111], ["Ge", 0.375, 0.625, 0.2111], ["Ge", 0.625, 0.375, 0.2111], ["Ge", 0.875, 0.125, 0.2111], ["Ge", 0.625, 0.875, 0.2111], ["Ge", 0.875, 0.625, 0.2111], ["Ge", 0.0, 0.25, 0.1689], ["Ge", 0.25, 0.0, 0.1689], ["Ge", 0.0, 0.75, 0.1689], ["Ge", 0.25, 0.5, 0.1689], ["Ge", 0.5, 0.25, 0.1689], ["Ge", 0.75, 0.0, 0.1689], ["Ge", 0.5, 0.75, 0.1689], ["Ge", 0.75, 0.5, 0.1689], ["Ge", 0.125, 0.125, 0.1267], ["Ge", 0.375, 0.375, 0.1267], ["Ge", 0.125, 0.625, 0.1267], ["Ge", 0.375, 0.875, 0.1267], ["Ge", 0.625, 0.125, 0.1267], ["Ge", 0.875, 0.375, 0.1267], ["Ge", 0.625, 0.625, 0.1267], ["Ge", 0.875, 0.875, 0.1267], ["Ge", 0.9973, 0.0062, 0.0852], ["Ge", 0.2505, 0.2489, 0.0812], ["Ge", 0.999, 0.5064, 0.0816], ["Ge", 0.2404, 0.755, 0.0844], ["Ge", 0.4978, 0.0013, 0.084], ["Ge", 0.7453, 0.253, 0.0863], ["Ge", 0.4996, 0.4999, 0.0826], ["Ge", 0.7479, 0.7479, 0.0817], ["Ge", 0.1129, 0.369, 0.0379], ["Ge", 0.3837, 0.1272, 0.0384], ["Ge", 0.1145, 0.8827, 0.0419], ["Ge", 0.3687, 0.6325, 0.0431], ["Ge", 0.6301, 0.3732, 0.0406], ["Ge", 0.8663, 0.1287, 0.0448], ["Ge", 0.6166, 0.8744, 0.0413], ["Ge", 0.8764, 0.6322, 0.035], ["Ge", 0.9388, 0.2858, 0.0003], ["Ge", 0.26, 0.9863, 0.9994], ["Ge", 0.9624, 0.8084, 0.9933], ["Ge", 0.2515, 0.4971, 0.003], ["Ge", 0.5446, 0.2185, 0.9955], ["Ge", 0.7423, 0.0056, 0.0016], ["Ge", 0.4742, 0.7654, 0.9972], ["Ge", 0.7849, 0.4619, 0.9975], ["O", 0.8509, 0.7267, 0.8732], ["O", 0.023, 0.238, 0.6167], ["N", 0.1076, 0.7652, 0.6835], ["N", 0.7827, 0.7933, 0.4629], ["La", 0.0556, 0.5706, 0.7436], ["N", 0.0494, 0.1447, 0.6942], ["La", 0.3137, 0.5984, 0.5053], ["N", 0.8495, 0.9136, 0.9721], ["O", 0.1907, 0.0301, 0.955], ["O", 0.6258, 0.5966, 0.8838], ["Al", 0.5452, 0.2089, 0.7178], ["La", 0.2284, 0.1809, 0.6588], ["N", 0.3492, 0.4505, 0.7722], ["N", 0.5145, 0.5512, 0.4694], ["La", 0.4332, 0.0103, 0.586], ["La", 0.4918, 0.38, 0.518], ["La", 0.5218, 0.9232, 0.7646], ["O", 0.1101, 0.9317, 0.8773], ["La", 0.9991, 0.281, 0.8272], ["N", 0.2474, 0.7748, 0.4731], ["O", 0.3719, 0.8858, 0.8697], ["O", 0.8477, 0.6026, 0.5246], ["Al", 0.1053, 0.4437, 0.5221], ["O", 0.5205, 0.8501, 0.6194], ["N", 0.5238, 0.6823, 0.9567], ["Al", 0.5583, 0.1225, 0.508], ["N", 0.7398, 0.4828, 0.9472], ["Al", 0.5251, 0.8721, 0.8575], ["O", 0.9505, 0.2242, 0.9516], ["O", 0.0567, 0.4778, 0.4709], ["O", 0.915, 0.6982, 0.7952], ["O", 0.1753, 0.6978, 0.7834], ["Al", 0.0046, 0.2207, 0.5643], ["O", 0.8537, 0.7191, 0.6376], ["N", 0.0019, 0.3827, 0.5574], ["O", 0.3374, 0.9892, 0.7759], ["O", 0.0126, 0.0092, 0.479], ["La", 0.8164, 0.5251, 0.6565], ["O", 0.8003, 0.9472, 0.7866], ["N", 0.6456, 0.1076, 0.974], ["N", 0.1873, 0.1778, 0.4563], ["La", 0.2361, 0.8039, 0.9149], ["La", 0.3429, 0.6333, 0.8155], ["O", 0.2793, 0.5482, 0.6916], ["O", 0.2942, 0.4735, 0.9545], ["La", 0.7153, 0.6119, 0.8265], ["O", 0.3067, 0.9477, 0.5364], ["O", 0.6171, 0.7886, 0.7159], ["N", 0.6714, 0.2825, 0.6903], ["O", 0.3795, 0.2156, 0.5998], ["Al", 0.3075, 0.4055, 0.7158], ["La", 0.8165, 0.3357, 0.9041], ["Al", 0.1746, 0.6173, 0.658], ["O", 0.3969, 0.4424, 0.8662], ["O", 0.8368, 0.4258, 0.8427], ["O", 0.775, 0.3672, 0.6132], ["N", 0.0503, 0.8589, 0.6089], ["La", 0.9688, 0.6916, 0.4836], ["La", 0.7168, 0.7381, 0.9265], ["O", 0.5485, 0.7633, 0.8215], ["O", 0.4685, 0.9312, 0.4672], ["N", 0.6388, 0.0061, 0.5367], ["O", 0.3679, 0.3707, 0.4423], ["La", 0.0231, 0.5777, 0.855], ["La", 0.5171, 0.4944, 0.9276], ["Al", 0.2477, 0.2067, 0.5095], ["Al", 0.7063, 0.1272, 0.5674], ["Al", 0.2024, 0.3799, 0.7822], ["O", 0.6233, 0.5238, 0.5478], ["N", 0.6001, 0.2278, 0.7728], ["O", 0.3564, 0.8695, 0.9793], ["Al", 0.3723, 0.8552, 0.5003], ["O", 0.3965, 0.7525, 0.7532], ["N", 0.0426, 0.5383, 0.6361], ["N", 0.6249, 0.2455, 0.5409], ["O", 0.2659, 0.7072, 0.6254], ["O", 0.1311, 0.1521, 0.5428], ["Al", 0.3057, 0.347, 0.5816], ["N", 0.8607, 0.913, 0.6892], ["O", 0.4823, 0.2776, 0.9511], ["O", 0.9094, 0.108, 0.8643], ["N", 0.0766, 0.4633, 0.8026], ["O", 0.363, 0.1786, 0.8738], ["N", 0.6256, 0.1174, 0.4543], ["Al", 0.1884, 0.8432, 0.6375], ["La", 0.8042, 0.7648, 0.7384], ["La", 0.8437, 0.2035, 0.6514], ["O", 0.9418, 0.8359, 0.5289], ["O", 0.7755, 0.3227, 0.4708], ["O", 0.0847, 0.9571, 0.7873], ["La", 0.5011, 0.6084, 0.719], ["O", 0.9104, 0.3607, 0.6936], ["La", 0.9783, 0.6727, 0.5824], ["O", 0.5489, 0.0504, 0.7082], ["La", 0.2538, 0.3411, 0.898], ["N", 0.4089, 0.2906, 0.695], ["O", 0.2155, 0.2567, 0.816], ["La", 0.5524, 0.3399, 0.6348], ["O", 0.1206, 0.6003, 0.5335], ["O", 0.5763, 0.5477, 0.6543], ["O", 0.4044, 0.1678, 0.5093], ["O", 0.8543, 0.5769, 0.722], ["O", 0.8668, 0.143, 0.557], ["O", 0.2111, 0.3642, 0.6213], ["N", 0.1556, 0.3611, 0.7298], ["La", 0.9545, 0.0322, 0.7385], ["La", 0.9965, 0.0301, 0.9262], ["La", 0.1062, 0.948, 0.5462], ["N", 0.2526, 0.364, 0.5276], ["La", 0.6529, 0.9319, 0.6622], ["O", 0.2088, 0.6502, 0.8717], ["Al", 0.0625, 0.3958, 0.6112], ["O", 0.5531, 0.0119, 0.8335], ["O", 0.9225, 0.2362, 0.7632], ["O", 0.6147, 0.8939, 0.8997], ["La", 0.4467, 0.3044, 0.8141], ["La", 0.6346, 0.6802, 0.5089], ["O", 0.6547, 0.2281, 0.8761], ["N", 0.4392, 0.7338, 0.5316], ["La", 0.7507, 0.3722, 0.7453], ["O", 0.6307, 0.5415, 0.7664], ["Al", 0.0211, 0.283, 0.7196], ["La", 0.2523, 0.0338, 0.8333], ["La", 0.9449, 0.8744, 0.8322], ["La", 0.2187, 0.8466, 0.7426], ["La", 0.8099, 0.9791, 0.4984], ["Al", 0.9612, 0.826, 0.6562], ["O", 0.273, 0.9754, 0.6353], ["O", 0.4134, 0.4597, 0.5812], ["O", 0.0542, 0.3828, 0.8864], ["O", 0.0487, 0.7913, 0.9501], ["La", 0.4618, 0.6582, 0.6033], ["La", 0.7174, 0.1199, 0.8194], ["La", 0.5301, 0.1009, 0.9072], ["La", 0.7898, 0.3967, 0.539], ["O", 0.6756, 0.1058, 0.6183]]}, "structure_after_r2scan": {"lattice_angstrom": [[11.361, 0.0, 0.0], [0.0, 11.361, 0.0], [0.0, 0.0, 33.629]], "sites_fractional": [["Ge", 0.0659, 0.0661, 0.4378], ["Ge", 0.2667, 0.2548, 0.419], ["Ge", 0.0732, 0.5255, 0.4213], ["Ge", 0.2101, 0.7257, 0.4238], ["Ge", 0.5193, 0.007, 0.428], ["Ge", 0.7087, 0.233, 0.4352], ["Ge", 0.4687, 0.4814, 0.4259], ["Ge", 0.7542, 0.7519, 0.4144], ["Ge", 0.1374, 0.3717, 0.3765], ["Ge", 0.3868, 0.1179, 0.3815], ["Ge", 0.1226, 0.8892, 0.3832], ["Ge", 0.3673, 0.6287, 0.3807], ["Ge", 0.6183, 0.37, 0.3826], ["Ge", 0.8799, 0.1357, 0.3892], ["Ge", 0.6238, 0.8815, 0.3784], ["Ge", 0.8907, 0.6116, 0.3829], ["Ge", 0.996, 0.2504, 0.3398], ["Ge", 0.2534, 0.0009, 0.3391], ["Ge", 0.0002, 0.7551, 0.3398], ["Ge", 0.2546, 0.5031, 0.3359], ["Ge", 0.5007, 0.2481, 0.338], ["Ge", 0.7601, 0.0074, 0.3402], ["Ge", 0.4982, 0.7502, 0.3386], ["Ge", 0.7503, 0.4962, 0.3406], ["Ge", 0.125, 0.125, 0.2956], ["Ge", 0.375, 0.375, 0.2956], ["Ge", 0.125, 0.625, 0.2956], ["Ge", 0.375, 0.875, 0.2956], ["Ge", 0.625, 0.125, 0.2956], ["Ge", 0.875, 0.375, 0.2956], ["Ge", 0.625, 0.625, 0.2956], ["Ge", 0.875, 0.875, 0.2956], ["Ge", 0.0, 0.0, 0.2534], ["Ge", 0.25, 0.25, 0.2534], ["Ge", 0.0, 0.5, 0.2534], ["Ge", 0.25, 0.75, 0.2534], ["Ge", 0.5, 0.0, 0.2534], ["Ge", 0.75, 0.25, 0.2534], ["Ge", 0.5, 0.5, 0.2534], ["Ge", 0.75, 0.75, 0.2534], ["Ge", 0.125, 0.375, 0.2111], ["Ge", 0.375, 0.125, 0.2111], ["Ge", 0.125, 0.875, 0.2111], ["Ge", 0.375, 0.625, 0.2111], ["Ge", 0.625, 0.375, 0.2111], ["Ge", 0.875, 0.125, 0.2111], ["Ge", 0.625, 0.875, 0.2111], ["Ge", 0.875, 0.625, 0.2111], ["Ge", 0.0, 0.25, 0.1689], ["Ge", 0.25, 0.0, 0.1689], ["Ge", 0.0, 0.75, 0.1689], ["Ge", 0.25, 0.5, 0.1689], ["Ge", 0.5, 0.25, 0.1689], ["Ge", 0.75, 0.0, 0.1689], ["Ge", 0.5, 0.75, 0.1689], ["Ge", 0.75, 0.5, 0.1689], ["Ge", 0.125, 0.125, 0.1267], ["Ge", 0.375, 0.375, 0.1267], ["Ge", 0.125, 0.625, 0.1267], ["Ge", 0.375, 0.875, 0.1267], ["Ge", 0.625, 0.125, 0.1267], ["Ge", 0.875, 0.375, 0.1267], ["Ge", 0.625, 0.625, 0.1267], ["Ge", 0.875, 0.875, 0.1267], ["Ge", 0.9986, 0.0054, 0.0855], ["Ge", 0.2526, 0.2489, 0.0817], ["Ge", 0.9983, 0.5076, 0.0815], ["Ge", 0.24, 0.7551, 0.0852], ["Ge", 0.4976, 0.0025, 0.0847], ["Ge", 0.7431, 0.2547, 0.0863], ["Ge", 0.4998, 0.4994, 0.083], ["Ge", 0.7485, 0.7485, 0.0816], ["Ge", 0.1121, 0.3667, 0.0388], ["Ge", 0.3862, 0.1284, 0.0384], ["Ge", 0.1173, 0.8829, 0.0418], ["Ge", 0.3741, 0.6386, 0.0444], ["Ge", 0.6298, 0.3762, 0.0395], ["Ge", 0.8669, 0.129, 0.0466], ["Ge", 0.6201, 0.88, 0.0423], ["Ge", 0.8742, 0.6318, 0.0337], ["Ge", 0.9364, 0.2851, 0.0023], ["Ge", 0.2651, 0.9853, 0.0001], ["Ge", 0.9644, 0.8127, 0.9935], ["Ge", 0.2605, 0.494, 0.0065], ["Ge", 0.5455, 0.219, 0.9945], ["Ge", 0.7459, 0.0098, 0.0016], ["Ge", 0.481, 0.7698, 0.9988], ["Ge", 0.7853, 0.4608, 0.9952], ["O", 0.8645, 0.6967, 0.8772], ["O", 0.0027, 0.2205, 0.6147], ["N", 0.0981, 0.7407, 0.6842], ["N", 0.766, 0.7828, 0.4647], ["La", 0.034, 0.5619, 0.754], ["N", 0.0447, 0.1351, 0.6941], ["La", 0.2997, 0.5972, 0.5094], ["N", 0.8511, 0.9161, 0.972], ["O", 0.1962, 0.0322, 0.9561], ["O", 0.6137, 0.616, 0.8846], ["Al", 0.5519, 0.1853, 0.7221], ["La", 0.2204, 0.1546, 0.6591], ["N", 0.3503, 0.4464, 0.7703], ["N", 0.5052, 0.544, 0.4721], ["La", 0.4262, 0.9803, 0.5852], ["La", 0.4751, 0.3737, 0.5203], ["La", 0.5158, 0.9069, 0.7603], ["O", 0.1271, 0.9442, 0.8754], ["La", 0.0143, 0.2574, 0.8329], ["N", 0.2314, 0.7663, 0.4744], ["O", 0.3789, 0.8217, 0.8598], ["O", 0.8311, 0.5946, 0.528], ["Al", 0.0945, 0.4332, 0.5233], ["O", 0.5176, 0.8282, 0.6197], ["N", 0.5403, 0.6867, 0.9601], ["Al", 0.5473, 0.1197, 0.5104], ["N", 0.7412, 0.4721, 0.9444], ["Al", 0.533, 0.8471, 0.8513], ["O", 0.9446, 0.2135, 0.9554], ["O", 0.0512, 0.4727, 0.4711], ["O", 0.9085, 0.6627, 0.7969], ["O", 0.1451, 0.7124, 0.7855], ["Al", 0.9881, 0.2093, 0.562], ["O", 0.8386, 0.7088, 0.642], ["N", 0.9874, 0.3708, 0.5571], ["O", 0.3382, 0.9864, 0.7616], ["O", 0.0017, 0.9942, 0.4775], ["La", 0.7987, 0.5126, 0.6621], ["O", 0.8345, 0.9244, 0.7934], ["N", 0.6513, 0.1126, 0.9725], ["N", 0.1788, 0.1705, 0.456], ["La", 0.2366, 0.8136, 0.9136], ["La", 0.304, 0.6256, 0.82], ["O", 0.2797, 0.5294, 0.6888], ["O", 0.3022, 0.4747, 0.9579], ["La", 0.7227, 0.5971, 0.8308], ["O", 0.2904, 0.9472, 0.5342], ["O", 0.6085, 0.7642, 0.7146], ["N", 0.6354, 0.3039, 0.6949], ["O", 0.3639, 0.1898, 0.6005], ["Al", 0.3018, 0.3975, 0.7173], ["La", 0.7963, 0.2912, 0.9072], ["Al", 0.1621, 0.5958, 0.6593], ["O", 0.4011, 0.4344, 0.8694], ["O", 0.8501, 0.397, 0.8482], ["O", 0.7617, 0.3517, 0.6163], ["N", 0.0334, 0.8488, 0.6123], ["La", 0.9539, 0.6803, 0.4861], ["La", 0.7252, 0.7425, 0.9265], ["O", 0.6019, 0.766, 0.8123], ["O", 0.4524, 0.9194, 0.4645], ["N", 0.6231, 0.9986, 0.538], ["O", 0.3603, 0.366, 0.4421], ["La", 0.014, 0.5351, 0.8715], ["La", 0.5219, 0.5013, 0.9295], ["Al", 0.2378, 0.1952, 0.5101], ["Al", 0.6956, 0.1164, 0.5687], ["Al", 0.2121, 0.367, 0.7855], ["O", 0.6018, 0.5215, 0.5534], ["N", 0.6128, 0.1982, 0.7752], ["O", 0.3654, 0.8739, 0.9784], ["Al", 0.3568, 0.8514, 0.4995], ["O", 0.3853, 0.7294, 0.7576], ["N", 0.0274, 0.5192, 0.6372], ["N", 0.6111, 0.2398, 0.5453], ["O", 0.2467, 0.6859, 0.6237], ["O", 0.1152, 0.1412, 0.5411], ["Al", 0.292, 0.3236, 0.5838], ["N", 0.8588, 0.8954, 0.6962], ["O", 0.477, 0.2728, 0.9502], ["O", 0.8944, 0.1233, 0.872], ["N", 0.1032, 0.4607, 0.8112], ["O", 0.3568, 0.1414, 0.881], ["N", 0.6155, 0.1125, 0.4564], ["Al", 0.1742, 0.8213, 0.638], ["La", 0.7875, 0.7581, 0.7459], ["La", 0.8441, 0.1862, 0.6532], ["O", 0.9281, 0.8274, 0.5307], ["O", 0.7619, 0.3188, 0.4731], ["O", 0.1004, 0.9547, 0.786], ["La", 0.4983, 0.5791, 0.7262], ["O", 0.8959, 0.3413, 0.698], ["La", 0.963, 0.6598, 0.5859], ["O", 0.572, 0.0359, 0.706], ["La", 0.2766, 0.3116, 0.9049], ["N", 0.419, 0.2802, 0.7006], ["O", 0.2356, 0.2409, 0.8163], ["La", 0.5499, 0.3243, 0.629], ["O", 0.1053, 0.5889, 0.5357], ["O", 0.5674, 0.536, 0.6549], ["O", 0.3952, 0.1633, 0.5076], ["O", 0.8249, 0.5605, 0.7286], ["O", 0.8534, 0.1284, 0.5545], ["O", 0.1935, 0.3382, 0.6224], ["N", 0.1561, 0.343, 0.7334], ["La", 0.9555, 0.0221, 0.7439], ["La", 0.0026, 0.0292, 0.9271], ["La", 0.0914, 0.9371, 0.5491], ["N", 0.2408, 0.3521, 0.5296], ["La", 0.6632, 0.9003, 0.6598], ["O", 0.1671, 0.6704, 0.8719], ["Al", 0.0478, 0.3788, 0.6113], ["O", 0.52, 0.9921, 0.8287], ["O", 0.9325, 0.2285, 0.7671], ["O", 0.6216, 0.8928, 0.8921], ["La", 0.4746, 0.3252, 0.813], ["La", 0.6179, 0.6797, 0.5128], ["O", 0.6364, 0.2052, 0.8736], ["N", 0.4234, 0.7357, 0.5329], ["La", 0.7517, 0.3535, 0.754], ["O", 0.6117, 0.4894, 0.7799], ["Al", 0.0184, 0.2705, 0.7219], ["La", 0.2798, 0.0303, 0.8268], ["La", 0.9972, 0.8241, 0.8302], ["La", 0.2182, 0.8358, 0.7388], ["La", 0.7979, 0.97, 0.4996], ["Al", 0.9527, 0.8079, 0.6614], ["O", 0.2624, 0.9507, 0.638], ["O", 0.4026, 0.4325, 0.5863], ["O", 0.079, 0.3439, 0.8923], ["O", 0.0516, 0.8007, 0.9498], ["La", 0.4527, 0.6346, 0.6081], ["La", 0.7119, 0.0777, 0.825], ["La", 0.5234, 0.0771, 0.9106], ["La", 0.7743, 0.3933, 0.5413], ["O", 0.679, 0.0911, 0.6202]]}, "definitions": "The barrier for holes is the channel's valence edge less the insulator's, and that for electrons is the insulator's conduction edge less the channel's. By our own rule, the glass's valence edge passes over one filled level for every 20 anions, which in oxides usually puts it 0.2 to 0.7 eV under the highest, and with nitrogen can put it further. Its conduction edge passes over up to as many empty levels that are spread over fewer than ten atoms.", "notes_on_the_results": {"why_null": "Most of this design's stacks have no gap, so charge can cross their interfaces and pin the line-up. The mean barriers are left null, as are those of each stack with no gap."}, "run_times": ["r²SCAN and HSE06 on the channel's crystal in our DFT code (8 atoms): 44 s on 16 vCPUs (Intel Xeon).", "melt, quench and vibrations of the glass with PET-MAD, 6 runs (99 atoms): 1,739 to 2,345 s each on 4 vCPUs (AMD EPYC).", "r²SCAN relaxation of the glass in our DFT code, 6 runs (99 atoms): 188 to 431 s each on 16 vCPUs (AMD EPYC).", "levels of the glass in our DFT code, once with HSE06 and twice with dielectric-dependent PBE0, 6 runs (99 atoms): 230 to 363 s each on 16 vCPUs (AMD EPYC).", "melt and quench of the insulator on the channel with PET-MAD, 10 runs (224 atoms): 849 to 2,322 s each on 16 vCPUs (AMD EPYC).", "r²SCAN relaxation of the stack in our DFT code, 10 runs (224 atoms): 417 to 1,387 s each on 16 vCPUs (Intel Xeon)."]}